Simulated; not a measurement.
{"series": "CH3CH(CH3)OH*, on the clean faces of conductors", "what_changes": "the face", "about": "These values are gathered from the members' own records, and the series may have further members that aren't given here. A pair of members is compared in the methods that have both. The methods disagree on it if two put it in opposite orders, each by more than any stated margin, and it's otherwise too close to tell if one is within that margin. Signs are counted likewise. A percentage is null where the mean size is within the margin. Agreement between methods doesn't show that they're right.", "quantities": [{"quantity": "the energy of CH3CH(CH3)OH(g) → CH3CH(CH3)OH*, in eV", "methods_and_checks": ["Plane-wave PAW DFT. rev-vdW-DF2 made the structures and vibrations, from starts that learned potentials proposed, and r²SCAN+rVV10, optB88-vdW and RPBE are single points on those structures. optB88-vdW is close kin to rev-vdW-DF2, so their agreement shows little, and RPBE has no dispersion, so it binds large fragments too weakly. A star marks what is adsorbed. Each fragment is alone in its cell on a clean face, where a film that grows is crowded and rough. Energies are electronic, with no zero-point energy unless they say so. Against 9 binding energies of H, O and small molecules on Ru, Rh and Ir, derived from measurements, the mean absolute error was 0.33 eV (29% of the mean size) in rev-vdW-DF2, 0.49 (43%) in r²SCAN+rVV10, 0.33 (29%) in optB88-vdW and 0.29 (25%) in RPBE. In rev-vdW-DF2, all of them were too strong. RPBE's error is mostly that of NH₃ and two alkanes, which it binds too weakly or not at all. In rev-vdW-DF2, 7 differences between them of over 0.2 eV (0.61 on average) were 25% off, and 100% had the right sign. So rev-vdW-DF2 missed our pass mark (0.2 eV and 25%, with differences under 50% off and 85% right in sign). Trends between faces are barely tested. No measured case had a halogen, a precursor or a large ligand, or was on Mo or a compound."], "members": [{"member": "Al₃Ti(110)", "rev-vdW-DF2": -0.83, "r²SCAN+rVV10": -0.92, "optB88-vdW": -0.89, "RPBE": -0.23}, {"member": "C49-TiSi₂(021)", "rev-vdW-DF2": -0.65, "r²SCAN+rVV10": -0.72, "optB88-vdW": -0.7, "RPBE": -0.04}, {"member": "C54-TiSi₂(111)", "rev-vdW-DF2": -0.57, "r²SCAN+rVV10": -0.58, "optB88-vdW": -0.62, "RPBE": 0.06}, {"member": "C54-TiSi₂(131)", "rev-vdW-DF2": -1.48, "r²SCAN+rVV10": -1.6, "optB88-vdW": -1.55, "RPBE": -0.77}, {"member": "Co(0001)", "rev-vdW-DF2": -0.7, "r²SCAN+rVV10": -0.85, "optB88-vdW": -0.78, "RPBE": 0.08}, {"member": "Cu(111)", "rev-vdW-DF2": -0.54, "r²SCAN+rVV10": -0.72, "optB88-vdW": -0.62, "RPBE": 0.18}, {"member": "Ir(111)", "rev-vdW-DF2": -0.86, "r²SCAN+rVV10": -1.09, "optB88-vdW": -0.91, "RPBE": 0.03}, {"member": "Mo(110)", "rev-vdW-DF2": -1.03, "r²SCAN+rVV10": -1.19, "optB88-vdW": -1.08, "RPBE": -0.13}, {"member": "Ni(111)", "rev-vdW-DF2": -0.72, "r²SCAN+rVV10": -0.9, "optB88-vdW": -0.81, "RPBE": 0.09}, {"member": "Pt(111)", "rev-vdW-DF2": -0.75, "r²SCAN+rVV10": -0.95, "optB88-vdW": -0.82, "RPBE": 0.12}, {"member": "Rh(111)", "rev-vdW-DF2": -0.83, "r²SCAN+rVV10": -1.03, "optB88-vdW": -0.9, "RPBE": 0.06}, {"member": "Ru(0001)", "rev-vdW-DF2": -0.91, "r²SCAN+rVV10": -1.1, "optB88-vdW": -0.97, "RPBE": -0.02}, {"member": "TiN(100)", "rev-vdW-DF2": -0.82, "r²SCAN+rVV10": -0.94, "optB88-vdW": -0.92, "RPBE": -0.09}, {"member": "Ti₅Si₃(0001)", "note": "It has no spin in r²SCAN+rVV10, which would make the slab a stronger magnet. Its energy includes rev-vdW-DF2's change with spin less the clean slab's, of -0.01 eV. It had the program's warning on its electronic state: unconfirmed state.", "rev-vdW-DF2": -1.21, "r²SCAN+rVV10": -1.33, "optB88-vdW": -1.27, "RPBE": -0.5}, {"member": "W(110)", "rev-vdW-DF2": -1.04, "r²SCAN+rVV10": -1.21, "optB88-vdW": -1.09, "RPBE": -0.25}, {"member": "γ-TiAl(110)", "rev-vdW-DF2": -0.85, "r²SCAN+rVV10": -0.94, "optB88-vdW": -0.91, "RPBE": -0.28}], "agreement": {"margin": 0.05, "all methods but RPBE": {"on_each_member's_sign": {"agree": 16, "disagree": 0}, "on_each_pair's_order": {"agree": 95, "disagree": 0, "too_close_to_tell": 25}}, "all methods": {"on_each_member's_sign": {"agree": 7, "disagree": 6, "too_close_to_tell": 3}, "on_each_pair's_order": {"agree": 74, "disagree": 18, "too_close_to_tell": 28}}, "r²SCAN+rVV10 against rev-vdW-DF2": {"on_each_member's_sign": {"agree": 16, "disagree": 0}, "on_each_pair's_order": {"agree": 96, "disagree": 0, "too_close_to_tell": 24}, "mean_difference": -0.143, "mean_absolute_difference_as_percent_of_the_mean_size": 16.5, "mean_absolute_difference_in_changes_between_members_as_percent_of_their_mean_size": 25.2}, "optB88-vdW against rev-vdW-DF2": {"on_each_member's_sign": {"agree": 16, "disagree": 0}, "on_each_pair's_order": {"agree": 102, "disagree": 0, "too_close_to_tell": 18}, "mean_difference": -0.0656, "mean_absolute_difference_as_percent_of_the_mean_size": 7.6, "mean_absolute_difference_in_changes_between_members_as_percent_of_their_mean_size": 6.6}, "RPBE against rev-vdW-DF2": {"on_each_member's_sign": {"agree": 7, "disagree": 6, "too_close_to_tell": 3}, "on_each_pair's_order": {"agree": 81, "disagree": 10, "too_close_to_tell": 29}, "mean_difference": 0.756, "mean_absolute_difference_as_percent_of_the_mean_size": 87.7, "mean_absolute_difference_in_changes_between_members_as_percent_of_their_mean_size": 50.6}}}]}